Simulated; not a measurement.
{"formula": "MoFeNi2", "space_group": "I4/mmm", "property": "optical response and colour of a metal", "method": {"name": "r²SCAN", "program": "dft", "known_error": "In our tests on 21 metals, its reflectance near 633 nm missed the measured one by 4 percentage points in the median, but by 19 to 28 in copper, TiN and AuAl₂, and in an earlier test by 38 in VN."}, "notes": ["The spectrum is that of independent particles, without local fields or spin–orbit coupling. The free electrons' damping isn't calculated, but taken as 0.1 eV. The transitions between bands are smeared by 0.1 eV, and their lifetimes, which would smooth peaks and dips, are left out.", "A reflectance is a flat surface's at normal incidence, and the colour is that of its mirror reflection in daylight. They and ε are means over polarisations. The film is free-standing and has that mean ε, and the sunlight is AM1.5G. The sphere is far smaller than the wavelength, and a value for a range is a mean over photon energy.", "These are the figures of the magnetic order that is given, and can change much with that order. The plasma energy and colour can be far off if the moments are false.", "The lowest plasmon is taken as the first energy at which ε₁ rises through zero with an ε₂ under 2, or under 5 if that zero is sharp. The strongest peak of energy loss can lie far higher. Over 8 eV ε₁ often grazes zero, so the plasmon can be many eV wide, and another zero could have counted. Its energy hasn't been tested against measurement.", "The remaining notes are on the crystal's structure and ground state.", "r²SCAN puts the magnetic metals Cr, Fe and Co too low in energy beside many of their compounds, so one that has been made can seem unstable, most of all where that element is among its competing phases.", "r²SCAN can give a metal moments that are too large, or that the real one lacks, and can choose the wrong order."], "values": {"unscreened_plasma_energy_of_free_electrons_eV": 4.15, "least_unscreened_plasma_energy_over_polarisations_eV": 4.07, "polarisation_of_plasmon_and_onset": "none, as they are those of the mean ε", "lowest_plasmon_eV": 15.27, "interband_onset_eV": null, "reflectance_percent": {"450 nm": 62, "550 nm": 60, "633 nm": 59, "650 nm": 59}, "permittivity_at_633_nm": {"ε1": 7.9, "ε2": 33}, "interband_ε2": {"0.5 eV": 81, "0.75 eV": 57, "1 eV": 42, "1.25 eV": 33, "1.5 eV": 34, "2 eV": 33, "3 eV": 31, "5 eV": 7.6}, "colour_CIELAB": {"L*": 82, "a*": 0, "b*": -2, "C*": 2}, "sunlight_absorbed_by_an_opaque_piece_percent": 38, "daylight_through_a_10_nm_film_percent": 12, "width_of_hyperbolic_range_eV": 0.0, "absorption_of_a_small_sphere_in_water_um2_per_um3": {"400 to 700 nm": 7.4, "700 to 1350 nm": 3.6}, "mean_interband_ε2_from_800_to_2500_nm": 47}, "structure": {"cell": {"a": 3.615, "c": 7.326}, "sites": [["Mo", "2a", 0, 0, 0], ["Fe", "2b", 0, 0, 0.5], ["Ni", "4d", 0, 0.5, 0.25]], "relaxed_in": "r²SCAN", "starting_structure": "a calculated one from the Alexandria database"}, "ground_state": {"method": "r²SCAN", "program": "dft", "energy_above_hull_meV_per_atom": 149, "magnetic_order": "ferrimagnetic"}, "notes_on_the_results": {"notes": ["The free electrons' plasma energy is 4.15 eV (4.2 across c and 4.1 along c). The mean ε₁ first rises through zero at 0.99 eV, but with an ε₂ of 44 that is too damped to count as a plasmon. The lowest zero that is sharp, or has little loss, is the plasmon at 15.27 eV.", "Up to 8 eV, the mean ε₂ of the transitions between bands has a local peak of 82 at 0.5 eV. It is already over 1 at 0.3 eV, the lowest energy that is looked at, so no onset is given. A clear window, in which it stays under 1 just above the plasmon, is looked for only where the plasmon lies under 5 eV.", "At 633 nm, depending on the polarisation, it reflects 61% across c and 54% along c, a contrast of 8 points by the unrounded values.", "The absorption of a small sphere of it in water has no strong, clear peak between 0.5 and 5 eV, but rises to 55 μm² per μm³ by 5 eV. The sphere's plasmon needs ε₁ near −3.5 and a small ε₂.", "From 2.48 eV to 2.92 eV, ε₁ is negative for one polarisation and positive for another, and that is the widest of several such stretches. But to count as hyperbolic it has to be larger in size than ε₂ in both, and no such range is 0.05 eV wide. Within that stretch it comes nearest at 2.81 eV, where ε is −5.4 + 34i across c and 6.2 + 38i along c."]}, "run_times": {"this_property": ["r²SCAN single point with independent-particle optics (4 atoms, 4,500 k-points, 2,250-point k-mesh for the optics, 72 bands, k·p interpolation between the k-points, spin-polarised): 1.7 min on 4 vCPUs (AMD EPYC)."]}}